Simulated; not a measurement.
{"formula": "AgAu2", "space_group": "Immm", "property": "plasma frequency and Fermi velocity", "method": {"name": "r²SCAN", "program": "The DFT code and BoltzTraP2 26.3.1", "known_error": "In our tests on 28 metals, its plasma frequencies missed the measured ones by 13% in the median and were mostly too high, most of all in the magnets Fe and FeSn, at 1.7 and 2.6 times the measured."}, "notes": ["BoltzTraP2 interpolated the bands from 578 irreducible k-points. The sums over the Fermi surface are at 300 K, without spin–orbit coupling. The plasma frequency is Drude's, unscreened. All electrons are taken to have one mean free path λ, which isn't calculated. Correlations that make electrons heavier are left out."], "structure": {"cell": {"a": 2.885, "b": 4.16, "c": 8.716}, "sites": [["Ag", "2a", 0, 0, 0], ["Au", "4i", 0, 0, 0.3339]], "relaxed_in": "r²SCAN", "starting_structure": "a calculated one from the Alexandria database"}, "values": {"plasma_frequency_eV": 8.18, "rms_fermi_velocity_1e5_m_per_s": 13.4, "resistivity_times_mean_free_path_1e-16_ohm_m2": 10.0, "lowest_plasma_frequency_eV": 7.92, "highest_plasma_frequency_eV": 8.45, "resistivity_times_mean_free_path_along_best_axis_1e-16_ohm_m2": 9.65, "resistivity_times_mean_free_path_along_worst_axis_1e-16_ohm_m2": 10.6}, "ground_state": {"method": "r²SCAN", "program": "dft", "energy_above_hull_meV_per_atom": 4, "magnetic_order": "none"}, "notes_on_the_results": {"notes": ["The plasma frequency is 8.45 eV along c, 8.16 along a and 7.92 along b, with a root mean square of 8.18.", "The resistivity times λ is 9.65 × 10⁻¹⁶ Ω m² along c, 9.84 along a and 10.6 along b, with a harmonic mean of 10.0."]}, "run_times": {"this_property": ["r²SCAN single point with band energies, 3 runs (3 atoms, 960 k-points): from 9 s (bands at 320 k-points) to 11 s (bands at 578 k-points) on 4 vCPUs (AMD EPYC), summing to 30 s.", "BoltzTraP2, band interpolation and Boltzmann transport, 2 runs (3 atoms, 3 bands): 6 s (578 irreducible k-points) and 8 s (249 irreducible k-points) on 4 vCPUs (AMD EPYC).", "Together these used 2.9 vCPU-minutes."]}}